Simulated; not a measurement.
{"formula": "ZnAl2Te4", "space_group": "I-4", "property": "point defect", "of": {"defect": "In on Zn's site"}, "method": {"name": "r²SCAN+rVV10 supercell at one k-point, searched from several starting structures in PBEsol, corrected for its size, and set against HSE06's band edges", "program": "VASP 6.6.1, with our DFT code for the band edges and the permittivity, and pydefect 0.10.1 for the correction", "known_error": "Twenty donors' levels were 0.15 eV from measured ones on average, but the seven deeper than 0.1 eV were 0.4 off and the worst 1.4; formation energies were 0.5 eV off for Schottky and Frenkel pairs, nearly all in halides, and a like calculation of neutral oxygen vacancies was 0.8 eV off."}, "notes": ["Charges from +1 to −1 were calculated, in a supercell of 56 atoms whose images lie 12.0 Å apart. There, at one mean-value k-point, away from Γ, VASP relaxed twelve defect structures with PBEsol, and then, with r²SCAN+rVV10, the best at each charge that the defect held. A relaxation stops, often at its first step in the second functional, once it is predicted to gain under 4 meV more in the first or 8 meV in the second, and that gain is counted. One that runs out of steps may have up to 50 meV left. The size correction (after Kumagai and Oba) uses a static permittivity of 9.6 to 9.8 by axis.", "The remaining notes are on the crystal's structure and ground state.", "The gap in r²SCAN+rVV10 is typically 20 to 30% too narrow, by our tests.", "With spin–orbit coupling a gap in r²SCAN+rVV10 is usually too narrow, so it needn't be nearer the real one than the gap without."], "caution": "Some of these results are doubtful; see the notes after them.", "values": {"host_band_gap_eV": 2.44, "stable_charges": [1, -1], "further_charges_may_be_stable": true, "transition_levels": [{"charges": "+1/-1", "above_valence_band_eV": 1.83, "below_conduction_band_eV": 0.61}], "formation_energy_with_fermi_level_at_valence_band_top_eV": {"+1": -0.96, "0": 0.87, "-1": 2.7}, "formation_energy_with_fermi_level_in_mid_gap_eV": 0.26, "growth_for_these_energies": {"favours_the_defect": "most", "chemical_potentials_from_elements_at_0_K_eV": {"In": -0.13, "Zn": -0.49}, "in_equilibrium_with": ["solid Al₂Te₃ from the Materials Project", "solid InTe (structure by analogy)"]}, "capture_of_a_carrier": {"charge_before": -1, "captures": "hole", "zero_phonon_line_eV": 1.82, "relaxation_energy_eV": 0.6, "mean_phonon_energy_meV": 13, "huang_rhys_factor": 46.2, "classical_barrier_to_nonradiative_capture_eV": 0.62, "emission_peak_if_radiative_eV": 1.22, "emission_width_at_300_K_eV": 0.42}}, "structure": {"cell": {"a": 6, "c": 11.829}, "sites": [["Zn", "2a", 0, 0, 0], ["Al", "2b", 0, 0, 0.5], ["Al", "2c", 0, 0.5, 0.25], ["Te", "8g", 0.2349, 0.2617, 0.6328]], "relaxed_in": "r²SCAN+rVV10", "starting_structure": "a calculated one from the Materials Project"}, "ground_state": {"method": "r²SCAN+rVV10", "program": "our DFT code", "energy_above_hull_meV_per_atom": 0, "magnetic_order": "none"}, "notes_on_the_results": {"notes": ["Aligned by the mean electrostatic potential, HSE06's valence-band top lies 0.26 eV below r²SCAN+rVV10's, and its conduction-band bottom 0.15 eV above r²SCAN+rVV10's, whose gap is 2.04 eV with the supercell's settings. These values leave out spin–orbit coupling, which narrows the ground state's gap by 0.27 eV. Unless it is said below, a deep level stays put while those edges move, so its depth changes by that edge's shift.", "The level (+1/−1) takes more than one electron at once, but there the charge 0 lies 0.01 eV higher, so near that a negative U isn't shown.", "At a charge of +1, it has 4 Te at 2.79 Å, where Zn had 4 Te at 2.65 Å. At a charge of −1, it has 3 Te at 2.90 to 3.00 Å and 2 Al at 3.16 Å, where Zn had 4 Te at 2.65 Å (of which 1 Te is now 3.88 Å away), and lies 1.6 Å off the site.", "At a charge of −1 the defect can capture a hole from the valence-band top, which frees 1.82 eV. The atoms then move, by 16.0 amu^½ Å in mass-weighted distance, and give 0.60 eV to phonons, so the emission peaks at 1.22 eV. Of that relaxation, 0.04 eV is the correction for the cell's size, mostly for the ions' polarisation beyond it. The motion and its forces are only those within the cell. By the forces that set off that motion, the phonons' mean energy is 13 meV, and so the Huang–Rhys factor is 46. That makes the band 0.21 eV wide at half its height in the cold, and 0.42 eV at 300 K. The two states' parabolas cross 0.62 eV up, which is the classical barrier to capture without light. Any error in HSE06's gap passes into these energies. This capture is at the level (0/−1), 1.82 eV above the valence-band top and 0.62 eV below the conduction-band bottom. That isn't among the levels above, since the state at a charge of 0 misses being stable by 0.01 eV where it comes nearest. In that state, with one unpaired electron and 36% of the atoms' spin on one In, it has 4 Te at 2.92 Å, where Zn had 4 Te at 2.65 Å. Stiff modes rule the phonons' mean energy, so the Huang–Rhys factor is a lower bound. In our tests in GaN, this method's emission peaks were 0.15 to 0.9 eV too low.", "With the Fermi level less than 0.96 eV above the valence-band top its energy is below zero, so it would form until it had pushed the Fermi level back.", "Only the nearest neighbours are listed, so longer bonds may be left out. HSE06 often makes so wide a gap too narrow, by a few tenths of an eV or, in the widest, by over 2 eV, so levels may lie further from one edge or both than is given, and one just inside the true gap may be missed. The edges' error also passes into the formation energies of charged states, and of those with a shallow or localised carrier."]}, "run_times": {"this_property": ["Our DFT code, r²SCAN single point, 2 runs (7 atoms): 8 s (4×4×4 k-mesh) and 13 s (200 k-points) on 4 vCPUs (AMD EPYC).", "Our DFT code, r²SCAN single point with band energies, 3 runs (7 atoms): from 8 s (5×5×5 k-mesh, bands at 4 k-points) to 15 s (4×4×4 k-mesh, bands at 62 k-points) on 4 vCPUs (AMD EPYC), summing to 37 s.", "Our DFT code, HSE06 single point with band energies (7 atoms, 4×4×4 k-mesh, bands at 2 k-points): 48 s on 16 vCPUs (AMD EPYC).", "Our DFT code, r²SCAN DFPT Γ-point phonons, permittivity and Born charges with their ground state (7 atoms, 75 k-points, 7×7×7 k-mesh for the density and further k-points of its own for the field's response): 44 s on 16 vCPUs (AMD EPYC).", "pydefect, finite-size charge corrections, 12 runs: 2 to 3 s each on 4 vCPUs (AMD EPYC), summing to 32 s.", "Its runs, timed or not, include those on the perfect crystal, and any on an element, but not those behind its hull of competing phases."]}}